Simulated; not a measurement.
{"formula": "Hf3Pt4Bi2Sb2", "space_group": "I-42m", "property": "relaxed structure and formation energy", "method": {"name": "r²SCAN", "program": "dft", "known_error": "On compounds other than oxides and halides in our tests, it missed measured formation enthalpies by 0.06 eV per atom and volumes by 1.6% on average. Its competing phases and elements may have used any of our builds. Put on one zero, their energies agreed within 0.13 meV per atom in nine of ten, but about one magnetic run in fifty ended in another state."}, "notes": ["A learned potential took the relaxation's first steps, and DFT finished it. No distortion of lower symmetry was looked for, except any that an order of spins or orbitals brings, so the crystal may be unstable against one.", "The values with spin–orbit coupling rest on a further run, with no atom moved. All the others leave it out. In our tests on four compounds of Pb, formation energies lay 0.12 eV per atom below measured enthalpies on average without the coupling, and 0.03 below with it.", "The hull is built from a list of measured and predicted phases of these elements, in the same method. Most of those were relaxed by a learned potential and then loosely by DFT, which in a few left the potential's cell as it was.", "In our tests the cohesive energies of 22 transition metals missed by 0.4 eV per atom on average, and a compound carries its elements' errors in proportion.", "Without spin–orbit coupling, which lowers free atoms of Tl, Pb, Bi and Po, the cohesive energy is too high.", "A label such as Hf1 counts that element's sites, in the structure's order.", "Our list of phases has no other structure of this formula, so none was compared.", "Without spin–orbit coupling, the gap in r²SCAN of a compound of Pb, Bi or Po can be far wider than the real one, as it is in PbTe and Bi₂Te₃."], "caution": "Some of these results are doubtful; see the notes after them.", "structure": {"cell": {"a": 6.406, "c": 12.699}, "sites": [["Hf", "2a", 0, 0, 0], ["Hf", "4d", 0, 0.5, 0.25], ["Pt", "8i", 0.2323, 0.2323, 0.1354], ["Bi", "4c", 0, 0.5, 0], ["Sb", "4e", 0, 0, 0.2668]], "relaxed_in": "r²SCAN", "before_relaxation": {"source": "a calculated one from the Open Quantum Materials Database", "space_group": "I-42m", "cell": {"a": 6.438, "c": 12.792}, "sites": [["Hf", "2a", 0, 0, 0], ["Hf", "4d", 0, 0.5, 0.25], ["Pt", "8i", 0.2333, 0.2333, 0.1351], ["Bi", "4c", 0, 0.5, 0], ["Sb", "4e", 0, 0, 0.2659]]}}, "values": {"formation_energy_eV_per_atom": -0.844, "energy_above_hull_meV_per_atom": 21, "cohesive_energy_eV_per_atom": 5.52, "band_gap_eV": 0.54, "gap_is_direct": false, "least_direct_gap_eV": 1.03, "density_g_per_cm3": 12.6, "volume_Å3_per_atom": 23.69, "magnetic_order": "none", "formation_energy_with_spin_orbit_eV_per_atom": -0.809, "band_gap_with_spin_orbit_eV": 0.54, "least_direct_gap_with_spin_orbit_eV": 0.93, "dimensions_of_bonding": 3, "is_polar": false, "nearest_neighbours_Å": {"Pt–Sb": 2.69, "Hf–Pt": 2.7, "Pt–Bi": 2.85}, "neighbours": {"Hf1": "4 Pt at 2.72 Å, 4 Bi at 3.20 Å and 2 Sb at 3.39 Å", "Hf2": "4 Pt at 2.70 Å, 2 Bi at 3.17 Å and 4 Sb at 3.21 Å", "Pt": "2 Sb at 2.69 and 2.72 Å, 3 Hf (2 at 2.70 and 1 at 2.72 Å) and 2 Bi at 2.85 Å", "Bi": "4 Pt at 2.85 Å and 4 Hf (2 at 3.17 and 2 at 3.20 Å)", "Sb": "4 Pt (2 at 2.69 and 2 at 2.72 Å) and 5 Hf (4 at 3.21 and 1 at 3.39 Å)"}, "lowest_mixture_of_other_formulas": [{"formula": "Hf3Pt4Sb4", "space_group": "I-42m", "share_of_atoms": 0.5, "formation_energy_eV_per_atom": -0.962, "structure_is_from": "OQMD"}, {"formula": "Hf7Pt10", "space_group": "Cmce", "share_of_atoms": 0.258, "formation_energy_eV_per_atom": -1.201, "structure_is_by_analogy": true}, {"formula": "Bi", "share_of_atoms": 0.182}, {"formula": "HfPt", "space_group": "Cmcm", "share_of_atoms": 0.061, "formation_energy_eV_per_atom": -1.221, "structure_is_from": "the Materials Project"}], "energy_above_that_mixture_meV_per_atom": 21}, "notes_on_the_results": {"notes": ["With a gap as narrow as this crystal's, r²SCAN can put the wrong valley lowest, as it does in Ge.", "The formation energy is relative to hcp Hf, fcc Pt, rhombohedral Bi and rhombohedral Sb.", "No moments survive from a start with parallel spins.", "The band gap is indirect, from the zone-boundary point k = (0.5, 0.5, 0) to the zone-boundary point k = (0, 0, 1). The least direct gap lies at Γ. Here k is in the reciprocal axes of the conventional cell.", "Spin–orbit coupling changes the gap by at most a third, and on average narrows the direct gaps by under a third of the least one, so the bands are taken not to be inverted by it."]}, "run_times": {"relaxation_and_ground_state": ["The learned potential PET-MAD, first guess at the structure, which DFT may not use (11 atoms): 18 s on 4 vCPUs (AMD EPYC).", "r²SCAN single point, 4 runs (11 atoms): from 14 s (75 k-points) to 20 s (147 k-points) on 4 vCPUs (AMD EPYC), summing to 71 s.", "r²SCAN relaxation (11 atoms, 75 k-points, 5 steps): 23 s on 4 vCPUs (AMD EPYC).", "r²SCAN single point with band energies, 2 runs (11 atoms, 5×5×5 k-mesh): 18 s (bands at 10 k-points) and 50 s (bands at 63 k-points) on 4 vCPUs (AMD EPYC).", "r²SCAN+SOC single point with band energies, 2 runs (11 atoms, 75 k-points): 21 s (bands at 9 k-points) and 29 s (with a search for the band edges over many further k-points) on 16 vCPUs (AMD EPYC).", "Together these used 25 vCPU-minutes."]}}